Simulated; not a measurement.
{"formula": "Fe4OF7", "space_group": "Cm", "property": "effective masses", "method": {"name": "r²SCAN+U without spin–orbit coupling or phonons, as the bare bands' conductivity masses, averaged over each edge's carriers at 300 K", "program": "The DFT code and BoltzTraP2 26.3.1"}, "notes": ["A carrier's mass is the harmonic mean over directions.", "The distance to the next band is the least at one k-point, among the states within 0.1 eV of the edge.", "A density-of-states mass is that of one band with both spins which would hold as many carriers.", "The moments are held in their order, which a real crystal may have lost at 300 K. Another order, even of nearly the same energy, can halve or double a heavy mass.", "Values are capped at 50 mₑ. A heavier mass is only rough, and the interpolation's noise can make it far too light.", "These masses can depend strongly on the U, and with the same U two codes differed by a quarter in one of our tests. Real carriers in such a crystal may hop as small polarons, which are left out.", "Coordinates of k are in the reciprocal axes of the conventional cell.", "The remaining notes are on the crystal's structure and ground state.", "In our tests on five chlorides and bromides, the gap in r²SCAN with a U was up to 1.5 eV too narrow. We have tested no fluoride, whose gap may be several eV too narrow.", "r²SCAN+U can choose the wrong magnetic order, or give one to a crystal that really has none.", "With a U, an order of the d orbitals can distort a crystal far more than it really does."], "caution": "Some of these results are doubtful; see the notes after them.", "values": {"electron_mass_mₑ": "over 50", "electron_masses_by_direction_mₑ": {"at 9° from a": "over 50", "along b": "over 50", "at 9° from the normal to the ab plane": "over 50"}, "electron_density_of_states_mass_mₑ": 25, "effective_density_of_conduction_states_at_300_K_per_cm3": 3.2e+21, "conduction_bottom_at": "zone-boundary point k = (0, 1, 0)", "distance_to_the_next_conduction_band_of_its_spin_eV": 0.0, "distance_to_the_conduction_bottom_of_the_other_spin_eV": 1.9, "hole_mass_mₑ": "over 50", "hole_masses_by_direction_mₑ": {"along c": 34, "along b": "over 50", "normal to the bc plane": "over 50"}, "hole_density_of_states_mass_mₑ": 28, "effective_density_of_valence_states_at_300_K_per_cm3": 3.6e+21, "valence_top_at": "zone-boundary point k = (0.5, 0.5, 0)", "distance_to_the_next_valence_band_of_its_spin_eV": 0.2, "distance_to_the_valence_top_of_the_other_spin_eV": 0.81}, "structure": {"cell": {"a": 9.192, "b": 6.709, "c": 6.48, "beta": 134.15}, "sites": [["Fe", "2a", 0, 0, 0], ["Fe", "2a", 0.0039, 0, 0.529], ["Fe", "2a", 0.4638, 0, 0.2168], ["Fe", "2a", 0.4997, 0, 0.7562], ["O", "2a", 0.1749, 0, 0.9153], ["F", "2a", 0.1897, 0, 0.4617], ["F", "2a", 0.7747, 0, 0.5107], ["F", "2a", 0.8034, 0, 0.0786], ["F", "4b", 0.4855, 0.2025, 0.4922], ["F", "4b", 0.4864, 0.2044, 0.9885]], "relaxed_in": "r²SCAN+U (U = 2.5 eV on Fe)", "starting_structure": "a calculated one from the Alexandria database"}, "ground_state": {"method": "r²SCAN+U", "program": "dft", "energy_above_hull_meV_per_atom": 33, "magnetic_order": "ferrimagnetic"}, "notes_on_the_results": {"notes": ["Electrons, whose edge lies at the zone-boundary point k = (0, 1, 0): 70 mₑ at 9° from a, 80 along b and 450 at 9° from the normal to the ab plane, with a harmonic mean of 100. Their density-of-states mass, that of one band with both spins which would hold as many carriers as all their valleys do, is 25.3 mₑ. At the edge's own wavevector, the next band of its spin lies 0.08 eV higher. Among the states within 0.1 eV of the edge, that vertical distance falls to zero. The other spin's edge lies about 1.90 eV higher.", "Holes, whose edge lies at the zone-boundary point k = (0.5, 0.5, 0): 34.4 mₑ along c, 1000 along b and 2100 normal to the bc plane, with a harmonic mean of 98. Their density-of-states mass, that of one band with both spins which would hold as many carriers as all their valleys do, is 27.6 mₑ. At the edge's own wavevector, the next band of its spin lies 0.25 eV lower. Among the states within 0.1 eV of the edge, that vertical distance falls to about 0.20 eV. The other spin's edge lies about 0.81 eV lower.", "HSE06 puts the conduction bottom at zone-boundary point k = (0.5, 0.5, −0.5), so the electrons' masses may differ from these.", "The remaining notes are on the crystal's structure and ground state.", "The crystal's relaxation began in space group Imm2 with 12 atoms in the primitive cell, and didn't keep that symmetry."], "on_the_method": {"known_error": "We have no test on magnets or on bands as narrow as its electrons' and holes', whose masses depend strongly on the functional and the U, and whose real carriers often hop as small polarons."}}, "run_times": {"this_property": ["r²SCAN+U single point with band energies, 5 runs (12 atoms, 256 k-points, spin-polarised): from 24 s (bands at 1 k-point) to 68 s (bands at 320 k-points) on 16 vCPUs (Intel Xeon), summing to 3.7 min.", "BoltzTraP2, band interpolation and Boltzmann transport (12 atoms, 6 bands, 116 irreducible k-points): 8 s on 4 vCPUs (AMD EPYC).", "Together these used 59 vCPU-minutes."]}}